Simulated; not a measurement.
{"formula": "Co8O2(TeO6)(AsO4)2", "space_group": "P2_1/c", "property": "electric field gradients and quadrupole couplings", "method": {"name": "r²SCAN+U (U = 2.3 eV on Co)", "program": "dft", "known_error": "In our tests on 74 crystals, none a known magnet or with a U, 83 quadrupole couplings lay typically 10% from the measured ones, but small ones can be far off, and in four salts with nearly degenerate d orbitals Fe's Mössbauer splittings were mostly 1.6 to 3 times too large."}, "notes": ["The gradients are for atoms at rest. Vzz is the tensor's principal value of largest size. A coupling is the size of eQVzz/h, for the isotope's tabulated quadrupole moment Q (Stone, IAEA, INDC(NDS)-0833, 2021). A site's number counts its element's sites in the structure's order.", "Spin–orbit coupling is left out, which can move the gradients at and beside Te. In our tests it moved some heavy elements' by next to nothing, and Bi's in Bi₂Se₃ by over half.", "The gradients are those of the magnetic state, whose order, uneven filling of the orbitals or slight distortion can give a site a gradient or an asymmetry that the structure's symmetry forbids. Where it makes a site's atoms differ, the largest is given. An NQR line leaves out the hyperfine field of that order, which would split it.", "The remaining notes are on the crystal's structure and ground state.", "The crystal's structure is within 0.1 Å of space group Cmce.", "In our tests on oxides, the gap in r²SCAN with a U missed measured ones by 0.5 eV on average, and was about as often too wide as too narrow.", "r²SCAN+U can choose the wrong magnetic order, or give one to a crystal that really has none.", "With a U, an order of the d orbitals can distort a crystal far more than it really does."], "caution": "Some of these results are doubtful; see the notes after them.", "values": {"sites": {"Co1": {"Vzz_1e21_V_per_m2": 3.4, "asymmetry": 0.43, "isotope": "59Co", "quadrupole_coupling_size_MHz": 34.5, "highest_NQR_line_MHz": 7.26}, "Co2": {"Vzz_1e21_V_per_m2": -8.54, "asymmetry": 0.92, "isotope": "59Co", "quadrupole_coupling_size_MHz": 86.8, "highest_NQR_line_MHz": 16.9}, "Co3": {"Vzz_1e21_V_per_m2": 10.3, "asymmetry": 0.46, "isotope": "59Co", "quadrupole_coupling_size_MHz": 104, "highest_NQR_line_MHz": 21.9}, "Co4": {"Vzz_1e21_V_per_m2": 9.72, "asymmetry": 0.39, "isotope": "59Co", "quadrupole_coupling_size_MHz": 98.7, "highest_NQR_line_MHz": 20.8}, "As": {"Vzz_1e21_V_per_m2": 5.15, "asymmetry": 0.37, "Vzz_axis": "towards a neighbouring O", "isotope": "75As", "quadrupole_coupling_size_MHz": 38.8, "highest_NQR_line_MHz": 19.8}, "Te": {"Vzz_1e21_V_per_m2": -2.32, "asymmetry": 0.41}, "O1": {"Vzz_1e21_V_per_m2": 9.25, "asymmetry": 0.53, "isotope": "17O", "quadrupole_coupling_size_MHz": 5.72, "highest_NQR_line_MHz": 1.64}, "O2": {"Vzz_1e21_V_per_m2": 9.64, "asymmetry": 0.31, "isotope": "17O", "quadrupole_coupling_size_MHz": 5.97, "highest_NQR_line_MHz": 1.76}, "O3": {"Vzz_1e21_V_per_m2": 9.69, "asymmetry": 0.31, "isotope": "17O", "quadrupole_coupling_size_MHz": 6.0, "highest_NQR_line_MHz": 1.77}, "O4": {"Vzz_1e21_V_per_m2": -3.77, "asymmetry": 0.14, "isotope": "17O", "quadrupole_coupling_size_MHz": 2.34, "highest_NQR_line_MHz": 0.698}, "O5": {"Vzz_1e21_V_per_m2": 12.0, "asymmetry": 0.77, "isotope": "17O", "quadrupole_coupling_size_MHz": 7.41, "highest_NQR_line_MHz": 2.03}, "O6": {"Vzz_1e21_V_per_m2": 13.3, "asymmetry": 0.39, "isotope": "17O", "quadrupole_coupling_size_MHz": 8.22, "highest_NQR_line_MHz": 2.4}, "O7": {"Vzz_1e21_V_per_m2": 13.3, "asymmetry": 0.39, "isotope": "17O", "quadrupole_coupling_size_MHz": 8.24, "highest_NQR_line_MHz": 2.4}, "O8": {"Vzz_1e21_V_per_m2": 13.9, "asymmetry": 0.26, "isotope": "17O", "quadrupole_coupling_size_MHz": 8.59, "highest_NQR_line_MHz": 2.54}}}, "structure": {"cell": {"a": 12.238, "b": 8.494, "c": 6.033, "beta": 104.05}, "sites": [["Co", "4e", 0.1153, 0.1268, 0.555], ["Co", "4e", 0.1494, 0.7458, 0.3229], ["Co", "4e", 0.2721, 0.0272, 0.1353], ["Co", "4e", 0.3877, 0.7497, 0.9419], ["As", "4e", 0.3797, 0.1086, 0.6882], ["Te", "2a", 0, 0, 0], ["O", "4e", 0.0172, 0.7274, 0.5099], ["O", "4e", 0.1165, 0.0041, 0.8333], ["O", "4e", 0.1186, 0.0063, 0.2777], ["O", "4e", 0.2619, 0.7181, 0.6285], ["O", "4e", 0.2632, 0.23, 0.6297], ["O", "4e", 0.3717, 0.5054, 0.4127], ["O", "4e", 0.3729, 0.505, 0.9561], ["O", "4e", 0.4929, 0.2273, 0.7467]], "relaxed_in": "r²SCAN+U (U = 2.3 eV on Co)", "starting_structure": "a measured one from the Crystallography Open Database"}, "ground_state": {"method": "r²SCAN+U", "program": "dft", "energy_above_hull_meV_per_atom": 0, "magnetic_order": "antiferromagnetic"}, "notes_on_the_results": {"notes": ["By Löwdin's projections, As's p orbital along the axis of Vzz holds 0.66 electrons, and the two across it 0.67 each on average. These counts move charge from anions to cations, so they compare only between sites with like neighbours, and to about 0.03 electron. In our tests an imbalance of under 0.2 electron followed the gradient poorly.", "Where the asymmetry is near 1, Vzz's sign and axis say little.", "The remaining notes are on the crystal's structure and ground state.", "The crystal's relaxation began in space group Cmce with 54 atoms in the primitive cell, and didn't keep that symmetry.", "The electrons with a U may settle in several states, and this is the lowest that a search found in this cell."]}, "run_times": {"this_property": ["r²SCAN+U single point with electric field gradients (54 atoms, 72 k-points, spin-polarised): 7.2 min on 16 vCPUs (AMD EPYC).", "r²SCAN+U single point (54 atoms, 72 k-points, spin-polarised): 9.4 min on 16 vCPUs (AMD EPYC).", "Together these used 4.4 vCPU-hours."]}}